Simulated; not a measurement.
{"formula": "Ba2InAl", "space_group": "Amm2", "property": "relaxed structure and formation energy", "method": {"name": "r²SCAN", "program": "dft", "known_error": "On alloys and other crystals with few anions or none in our tests, it missed measured formation enthalpies by 0.05 eV per atom and volumes by 1.5% on average. Its competing phases and elements may have used any of our builds. Put on one zero, their energies agreed within 0.13 meV per atom in nine of ten, but about one magnetic run in fifty ended in another state."}, "notes": ["The hull is built from a list of measured and predicted phases of these elements, in the same method. Most of those were relaxed by a learned potential and then loosely by DFT, which in a few left the potential's cell as it was.", "The states at the Fermi level are averaged over about 0.1 eV.", "A label such as Ba1 counts that element's sites, in the structure's order.", "The formation energy is relative to bcc Ba, tetragonal In and fcc Al.", "Our list of phases has no other structure of this formula, so none was compared."], "values": {"formation_energy_eV_per_atom": -0.34, "energy_above_hull_meV_per_atom": 94, "cohesive_energy_eV_per_atom": 2.86, "band_gap_eV": 0.0, "states_at_fermi_level_per_eV_per_atom": 0.89, "unenhanced_sommerfeld_coefficient_mJ_per_K2_per_mol_of_atoms": 2.1, "density_g_per_cm3": 4.44, "volume_Å3_per_atom": 38.93, "magnetic_order": "none", "dimensions_of_bonding": 3, "is_polar": true, "nearest_neighbours_Å": {"Al–Al": 2.64, "In–Al": 2.74, "Ba–Al": 3.54, "Ba–In": 3.61}, "neighbours": {"Ba1": "4 Al at 3.54 Å, 2 In at 3.85 Å and 5 Ba (2 at 4.04, 1 at 4.18 and 2 at 4.52 Å)", "Ba2": "4 In at 3.72 Å, 4 Al at 3.78 Å and 7 Ba at 4.04 to 4.56 Å", "Ba3": "4 In at 3.81 Å, 4 Al at 3.82 Å and 7 Ba at 4.03 to 4.56 Å", "Ba4": "4 In at 3.61 Å, 2 Al at 3.91 Å and 5 Ba (2 at 4.03, 1 at 4.19 and 2 at 4.52 Å)", "In": "1 Al at 2.74 Å, 1 In at 2.92 Å (Al–In–In 117°) and 7 Ba at 3.61 to 3.85 Å", "Al": "1 Al at 2.64 Å, 1 In at 2.74 Å (Al–Al–In 117°) and 7 Ba at 3.54 to 3.91 Å"}, "lowest_mixture_of_other_formulas": [{"formula": "Ba5InAl5", "space_group": "P-6m2", "share_of_atoms": 0.55, "formation_energy_eV_per_atom": -0.355, "structure_is_from": "OQMD"}, {"formula": "BaIn", "space_group": "Cmcm", "share_of_atoms": 0.335, "formation_energy_eV_per_atom": -0.579, "structure_is_from": "the Materials Project"}, {"formula": "Ba28In11", "space_group": "Imm2", "share_of_atoms": 0.115, "formation_energy_eV_per_atom": -0.395, "structure_is_by_analogy": true}], "energy_above_that_mixture_meV_per_atom": 94}, "structure": {"cell": {"a": 8.049, "b": 5.38, "c": 14.383}, "sites": [["Ba", "2a", 0, 0, 0], ["Ba", "2a", 0, 0, 0.2907], ["Ba", "2b", 0.5, 0, 0.1423], ["Ba", "2b", 0.5, 0, 0.4339], ["In", "4c", 0.3188, 0, 0.8004], ["Al", "4c", 0.164, 0, 0.6305]], "relaxed_in": "r²SCAN", "before_relaxation": {"source": "a calculated one from the Alexandria database", "space_group": "Amm2", "cell": {"a": 8.042, "b": 5.38, "c": 14.506}, "sites": [["Ba", "2a", 0, 0, 0], ["Ba", "2a", 0, 0, 0.2877], ["Ba", "2b", 0.5, 0, 0.1423], ["Ba", "2b", 0.5, 0, 0.4337], ["In", "4c", 0.3158, 0, 0.8001], ["Al", "4c", 0.1657, 0, 0.6281]]}}, "notes_on_the_results": {"notes": ["DFT reaches this structure both by itself and after a learned potential has taken the relaxation's first steps. No distortion of lower symmetry was looked for, except any that an order of spins or orbitals brings, so the crystal may be unstable against one.", "No lower state came from starting with parallel or opposed spins."]}, "run_times": {"relaxation_and_ground_state": ["The learned potential PET-MAD, first guess at the structure, which DFT may not use (8 atoms): 9 s on 4 vCPUs (AMD EPYC).", "r²SCAN single point, 9 runs (8 atoms): from 15 s (120 k-points, light settings) to 73 s (45 k-points, spin-polarised) on 4 vCPUs (Intel Xeon), summing to 5.3 min.", "r²SCAN single point, 2 runs (16 atoms, spin-polarised, light settings): 20 s (60 k-points) and 34 s (72 k-points) on 16 vCPUs (Intel Xeon).", "r²SCAN relaxation, 2 runs (8 atoms): 22 s (144 k-points, 9 steps) and 44 s (300 k-points, 8 steps) on 16 vCPUs (Intel Xeon).", "r²SCAN relaxation (8 atoms, 48 k-points, 4 steps): 20 s on 4 vCPUs (Intel Xeon).", "r²SCAN single point with band energies (8 atoms, 160 k-points, bands at 136 k-points): 7 s on 16 vCPUs (AMD EPYC).", "Together these used 57 vCPU-minutes."]}}